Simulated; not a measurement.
{"formula": "ScNbCoRu", "space_group": "F-43m", "property": "orbital make-up of the electronic states", "method": {"name": "r²SCAN, with Löwdin's projections of the states", "program": "our DFT code", "known_error": "In our tests on 61 crystals, our DFT code and VASP agreed within 0.05 eV on a centre and 1 point on a share nine times in ten, but another choice of orbitals often changes a share by 10 to 60% of itself, and typically moves a centre by 0.1 eV, or by 0.3 for an early metal's d and 0.7 for a metal's p."}, "notes": ["Our DFT code projects the states on free atoms' orbitals, made orthogonal by Löwdin's method, and our own script averages over energy, so counts and shares are approximate.", "A shell's centre is the mean energy of the middle 80% of its filled states, over all its element's atoms, and its marks are the means around their 10% and 90% points. Its count includes its share of the bonds, so a formally empty shell has one too.", "Energies are from the Fermi level, and states are counted down to −12 eV, or −17 for Sc 3d and Nb 4d. A shell may have gaps between its marks, so its centre is a mean and needn't be a level. Weight in a distant band can pull a mark far out, and the centre too.", "Densities of states are of both spins, and are converged to about 5%, except beside narrow peaks and in dips. Those at the Fermi level are averaged over about 0.1 eV, so beside a steep edge they take in its tail.", "The rest of the states lies in shells that aren't named, such as most elements' outer s, or in no orbital, as between the atoms. Most metals' empty p shells aren't projected on, so their neighbours' counts and shares take in part of that weight.", "The d shell of Sc is wide enough to take in part of the neighbours' states, so its weight in the filled states and at the Fermi level can be too high.", "The remaining notes are on the crystal's structure and ground state.", "r²SCAN puts the magnetic metals Cr, Fe and Co too low in energy beside many of their compounds, so one that has been made can seem unstable, most of all where that element is among its competing phases.", "r²SCAN can give a metal moments that are too large, or that the real one lacks, and can choose the wrong order."], "structure": {"cell": {"a": 6.287}, "sites": [["Sc", "4a", 0, 0, 0], ["Nb", "4b", 0.5, 0.5, 0.5], ["Co", "4c", 0.25, 0.25, 0.25], ["Ru", "4d", 0.75, 0.75, 0.75]], "relaxed_in": "r²SCAN", "starting_structure": "a calculated one from the Alexandria database"}, "values": {"filled_shells": {"Sc 3d": {"electrons_per_atom": 1.9, "centre_eV": -2.43, "lower_mark_eV": -4.3, "upper_mark_eV": -0.7}, "Nb 4d": {"electrons_per_atom": 4.2, "centre_eV": -2.65, "lower_mark_eV": -4.3, "upper_mark_eV": -0.6}, "Co 3d": {"electrons_per_atom": 7.8, "centre_eV": -2.3, "lower_mark_eV": -3.8, "upper_mark_eV": -1.1}, "Ru 4d": {"electrons_per_atom": 7.4, "centre_eV": -2.81, "lower_mark_eV": -4.1, "upper_mark_eV": -1.4}}, "states_at_the_fermi_level_per_eV_per_atom": 0.38, "mean_states_per_eV_per_atom_in_ranges_from_the_fermi_level": {"−1.5 to 0 eV": 0.81, "−0.3 to 0 eV": 0.48, "0 to 0.3 eV": 0.42, "0 to 1.5 eV": 0.92}, "shares_at_the_fermi_level_percent": {"Nb 4d": 43, "Co 3d": 14, "Sc 3d": 14, "Ru 4d": 11, "the rest": 17}, "states_at_the_fermi_level_per_eV_per_atom_of_its_element": {"Sc 3d": 0.21, "Nb 4d": 0.65, "Co 3d": 0.21, "Ru 4d": 0.17}}, "ground_state": {"method": "r²SCAN", "program": "our DFT code", "energy_above_hull_meV_per_atom": 42, "magnetic_order": "ferromagnetic"}, "notes_on_the_results": {"notes": ["Within 1.5 eV of the Fermi level the density of states, per eV and atom and averaged over about 0.1 eV, is highest (2.02) at +1.30 eV. Within 1.5 eV of the Fermi level it is lowest (0.32) at +0.65 eV."]}, "run_times": {"this_property": ["Our DFT code, r²SCAN single point with density of states (4 atoms, 10×10×10 k-mesh, 18×18×18 k-mesh for the density of states, spin-polarised): 75 s on 4 vCPUs (Intel Xeon)."]}}